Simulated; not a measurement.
{"formula": "Ra3Ta2VO9", "space_group": "P-3m1", "property": "relaxed structure and formation energy", "method": {"name": "r²SCAN+U (U = 1 eV on V)", "program": "dft", "known_error": "On oxides and halides with a U in our tests, it missed measured formation enthalpies by 0.03 eV per atom and volumes by 1% on average."}, "notes": ["DFT took every step of the relaxation. No distortion of lower symmetry was looked for, except any that an order of spins or orbitals brings, so the crystal may be unstable against one.", "The values with spin–orbit coupling rest on a further run, with no atom moved and the spins started along c. All the others leave it out.", "The hull is built from a list of measured and predicted phases of these elements, in the same method. Most of those were relaxed by a learned potential and then loosely by DFT, which in a few left the potential's cell as it was.", "The energies of the metals with a U, and of O₂, F₂ and Cl₂, each have a shift that is fitted to measured formation enthalpies.", "A label such as Ra1 counts that element's sites, in the structure's order.", "The formation energy is relative to bcc Ra, bcc Ta, V's fitted energy and O₂'s fitted energy.", "Our list of phases has no other structure of this formula, so none was compared.", "Nearly all the compounds of Ra from which the hull is built are copies of like elements' compounds, so a missing competing phase is likelier than usual.", "Radium has no stable isotope, so this crystal is radioactive.", "Its gap is called direct or indirect in the zone of the magnetic cell, which is twice as large as the crystal's primitive cell and folds its bands.", "In our tests on oxides, the gap in r²SCAN with a U missed measured ones by 0.5 eV on average, and was about as often too wide as too narrow.", "r²SCAN+U can choose the wrong magnetic order, or give one to a crystal that really has none."], "caution": "Some of these results are doubtful; see the notes after them.", "structure": {"cell": {"a": 5.862, "c": 7.207}, "sites": [["Ra", "1a", 0, 0, 0], ["Ra", "2d", "1/3", "2/3", 0.3369], ["Ta", "2d", "1/3", "2/3", 0.8256], ["V", "1b", 0, 0, 0.5], ["O", "3e", 0.5, 0, 0], ["O", "6i", 0.1737, 0.8263, 0.6778]], "relaxed_in": "r²SCAN+U (U = 1 eV on V)", "before_relaxation": {"source": "a guess, made by putting other elements into another crystal's structure, with its cell estimated from like compounds, by learned potentials and a fit to DFT's volumes", "space_group": "P-3m1", "cell": {"a": 5.86, "c": 7.205}, "sites": [["Ra", "1a", 0, 0, 0], ["Ra", "2d", "1/3", "2/3", 0.3368], ["Ta", "2d", "1/3", "2/3", 0.8242], ["V", "1b", 0, 0, 0.5], ["O", "3e", 0.5, 0, 0], ["O", "6i", 0.171, 0.829, 0.6746]]}}, "values": {"formation_energy_eV_per_atom": -3.199, "energy_above_hull_meV_per_atom": 0, "band_gap_eV": 1.62, "gap_is_direct": false, "least_direct_gap_eV": 1.81, "density_g_per_cm3": 9.56, "volume_Å3_per_atom": 14.3, "magnetic_order": "antiferromagnetic", "kind_of_order_is_decided_in_this_method": true, "net_moment_μB_per_formula_unit": 0.0, "formation_energy_with_spin_orbit_eV_per_atom": -3.195, "band_gap_with_spin_orbit_eV": 1.58, "dimensions_of_bonding": 3, "is_polar": false, "nearest_neighbours_Å": {"Ta–O": 1.94, "V–O": 2.18, "Ra–O": 2.92}, "neighbours": {"Ra1": "12 O (6 at 2.92 and 6 at 2.93 Å) [RaO₁₂ cuboctahedron]", "Ra2": "12 O (6 at 2.93, 3 at 2.94 and 3 at 2.96 Å) [RaO₁₂ cuboctahedron]", "Ta": "6 O (3 at 1.94 and 3 at 2.11 Å) [TaO₆ octahedron]", "V": "6 O at 2.18 Å [VO₆ octahedron]", "O1": "2 Ta at 2.11 Å (180° apart) and 4 Ra (2 at 2.93 and 2 at 2.96 Å)", "O2": "1 Ta at 1.94 Å, 1 V at 2.18 Å (Ta–O–V 177°) and 4 Ra (1 at 2.92, 2 at 2.93 and 1 at 2.94 Å)"}, "shortest_distances_of_other_pairs_Å": {"Ra–Ta": 3.52, "Ra–V": 3.58}, "lowest_mixture_of_other_formulas": [{"formula": "Ra5Ta4O15", "space_group": "P-3m1", "share_of_atoms": 0.8, "formation_energy_eV_per_atom": -3.315, "structure_is_by_analogy": true}, {"formula": "Ra3V2O8", "space_group": "R-3m", "share_of_atoms": 0.141, "formation_energy_eV_per_atom": -3.009, "structure_is_by_analogy": true}, {"formula": "V", "share_of_atoms": 0.036}, {"formula": "RaV10O15", "space_group": "Cmce", "share_of_atoms": 0.023, "formation_energy_eV_per_atom": -2.55, "structure_is_by_analogy": true}], "energy_above_that_mixture_meV_per_atom": -64}, "notes_on_the_results": {"notes": ["Through its 12 O, Ra1 shares faces with 6 Ra, 6 Ta and 2 V, and corners with 12 Ra. Through its 12 O, Ra2 shares faces with 6 Ra, 5 Ta and 3 V, and corners with 12 Ra. Through its 6 O, Ta shares faces with 8 Ra, and corners with 3 Ta (Ta–O–Ta 180°) and 3 V. Through its 6 O, V shares faces with 8 Ra, and corners with 6 Ta.", "The relaxed crystal is itself among the listed phases, one built by analogy with a form of Ba₃Ta₂VO₉.", "The lowest calculated mixture of competing phases rests on the fitted energy of V, with which that metal's compounds are usually off by 0.1 eV for each of its atoms, and seldom by over 0.3. Alloys and other metal-rich compounds of V are left out in r²SCAN+U, and one of them might lower the mixture.", "A non-collinear magnetic order, of which none was calculated, is likely to be lower.", "Occupations of the d shells' natural orbitals, out of 1 for each spin, with U = 1 eV on V: V, majority 0.96, 0.95 × 2, 0.15 × 2 and minority 0.12 × 2, 0.05, 0.04 × 2."]}, "run_times": {"relaxation_and_ground_state": ["r²SCAN+U single point, 6 runs: from 18 s (15 atoms, 36 k-points, spin-polarised, light settings) to 88 s (30 atoms, 18 k-points, spin-polarised, light settings) on 4 vCPUs (Intel Xeon), summing to 4.6 min.", "r²SCAN+U single point, 3 runs (spin-polarised): from 22 s (30 atoms, 24 k-points, light settings) to 57 s (30 atoms, 120 k-points) on 16 vCPUs (Intel Xeon), summing to 1.9 min.", "r²SCAN+U relaxation, 2 runs (spin-polarised): 77 s (15 atoms, 100 k-points, 7 steps) and 99 s (30 atoms, 24 k-points, 6 steps) on 16 vCPUs (Intel Xeon).", "r²SCAN+U single point with band energies, 4 runs (30 atoms, spin-polarised): from 16 s (18 k-points, bands at 13 k-points) to 2.4 min (120 k-points, bands at 74 k-points) on 16 vCPUs, summing to 4.9 min.", "r²SCAN+U+SOC single point with band energies (30 atoms, 18 k-points, bands at 13 k-points): 5.9 min on 16 vCPUs (Intel Xeon).", "Together these used 4.5 vCPU-hours."]}}